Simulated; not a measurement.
{"formula": "CaLaCu2O5", "space_group": "P4/mmm", "property": "electric field gradients and quadrupole couplings", "method": {"name": "r²SCAN", "program": "dft", "known_error": "In our tests on 74 crystals, none a known magnet or with a U, 83 quadrupole couplings lay typically 10% from the measured ones, but small ones can be far off, and in four salts with nearly degenerate d orbitals Fe's Mössbauer splittings were mostly 1.6 to 3 times too large."}, "notes": ["The gradients are for atoms at rest. Vzz is the tensor's principal value of largest size. A coupling is the size of eQVzz/h, for the isotope's tabulated quadrupole moment Q (Stone, IAEA, INDC(NDS)-0833, 2021). A site's number counts its element's sites in the structure's order.", "The gradients are those of the magnetic state, whose order, uneven filling of the orbitals or slight distortion can give a site a gradient or an asymmetry that the structure's symmetry forbids. Where it makes a site's atoms differ, the largest is given. An NQR line leaves out the hyperfine field of that order, which would split it.", "The remaining notes are on the crystal's structure and ground state.", "Without a U, r²SCAN can turn an insulating oxide or halide with moments into a metal.", "r²SCAN can give a metal moments that are too large, or that the real one lacks, and can choose the wrong order."], "caution": "Some of these results are doubtful; see the notes after them.", "values": {"sites": {"Ca": {"Vzz_1e21_V_per_m2": -1.41, "asymmetry": 0.0, "isotope": "43Ca", "quadrupole_coupling_size_MHz": 1.39, "highest_NQR_line_MHz": 0.298}, "La": {"Vzz_1e21_V_per_m2": 1.51, "asymmetry": 0.0, "isotope": "139La", "quadrupole_coupling_size_MHz": 7.54, "highest_NQR_line_MHz": 1.62}, "Cu": {"Vzz_1e21_V_per_m2": -1.54, "asymmetry": 0.0, "Vzz_axis": "along c (towards a neighbouring O)", "isotope": "63Cu", "quadrupole_coupling_size_MHz": 8.18, "highest_NQR_line_MHz": 4.09}, "O1": {"Vzz_1e21_V_per_m2": 11.9, "asymmetry": 0.0, "isotope": "17O", "quadrupole_coupling_size_MHz": 7.36, "highest_NQR_line_MHz": 2.21}, "O2": {"Vzz_1e21_V_per_m2": 11.4, "asymmetry": 0.3, "isotope": "17O", "quadrupole_coupling_size_MHz": 7.07, "highest_NQR_line_MHz": 2.09}}}, "structure": {"cell": {"a": 3.827, "c": 7.058}, "sites": [["Ca", "1a", 0, 0, 0], ["La", "1b", 0, 0, 0.5], ["Cu", "2h", 0.5, 0.5, 0.2205], ["O", "1d", 0.5, 0.5, 0.5], ["O", "4i", 0, 0.5, 0.2196]], "relaxed_in": "r²SCAN", "starting_structure": "a calculated one from the Alexandria database"}, "ground_state": {"method": "r²SCAN", "program": "dft", "energy_above_hull_meV_per_atom": 57, "magnetic_order": "antiferromagnetic"}, "notes_on_the_results": {"notes": ["By Löwdin's projections, Cu's d orbitals hold 9.22 electrons, and dxy + dx²−y² − (dxz + dyz)/2 − dz² is −0.27, with z along the axis of Vzz. These counts move charge from anions to cations, so they compare only between sites with like neighbours, and to about 0.03 electron. A positive imbalance makes Vzz more positive, but uneven p orbitals, which aren't counted, often outweigh it.", "At Ca, La, O1 and O2, a coarser mesh of k-points may change the gradient by up to a quarter, or by 0.04 × 10²¹ V/m² where it is small."]}, "run_times": {"this_property": ["r²SCAN single point with electric field gradients, 2 runs (18 atoms, spin-polarised): 32 s (512 k-points) and 46 s (864 k-points) on 16 vCPUs (AMD EPYC).", "r²SCAN single point (18 atoms, 512 k-points, spin-polarised): 46 s on 16 vCPUs (AMD EPYC).", "Together these used 33 vCPU-minutes."]}}